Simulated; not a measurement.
{"subject": "Segregation of Zr to the coincidence interface of Ir(111) with O-terminated α-quartz SiO2(0001)", "series": ["Guests at the coincidence interface of Ir(111) with O-terminated α-quartz SiO2(0001), in which the guest changes", "Zr at the interfaces of Ir (fcc), in which the other material or the faces that meet changes"], "method": "Plane-wave PAW r²SCAN, at a cutoff of 570 eV, with no spin–orbit coupling, zero-point energy or entropy. The periodic cell has 146 sites and one guest for every 0.83 nm² of the interface, 9.8 Å from its images. Its size is fixed, and its second interface, whose atoms are held, is 12.7 Å away across the Ir. The learned potential PET-MAD proposed forms at the interface from 41 starts. r²SCAN relaxed 7 of those forms, mostly the likeliest to be lowest. The perfect crystal, in a cell of 108 sites, was searched likewise. The starts had the guest both on sites and in holes, and an atom that it replaces goes to the perfect crystal. A guest beside a vacancy wasn't tried, and a large one may lie lower there. Nor was it tried on the sites of the SiO2 or inside that, where it may lie lower. Relaxations ran to 0.015 eV/Å, looser than the program's default, on 6 k-points with a Gaussian smearing of 0.25 eV. Each energy is a single point on 31 k-points, at a smearing of 0.15 eV, with a search for lower electronic states, extrapolated to no smearing. In those the program solves a few k-points and interpolates to the rest, which isn't its default, and the search's trials take a coarser mesh. The other cells' meshes are about as dense. The other methods are such single points on r²SCAN's lowest structures, scaled to their own volume of Ir: PBEsol (510 eV, lengths × 0.9959) and RPBE (510 eV, lengths × 1.011). Neighbours are an element's atoms up to 1.25 times as far as its nearest. A segregation energy is a form's energy less that of the guest's lowest form in the perfect crystal, so a negative one means that the interface binds it. Whether the guest would dissolve or precipitate isn't tested.", "known_errors": "In our tests on 6 cases at interfaces, twice the area moved the lowest segregation energy by 0.04 eV on average (8% of the mean size, and at most 0.11 eV), and the change in the work of separation by 0.07 eV on average (8% of the mean size, and at most 0.18 eV). Harder searches on other potentials found a form over 0.05 eV lower, in the bulk or at the interface, in none of 20 random cases, and on the faces in 4 of 20. None of those tests had a compound wire or SiO2. ", "lab_check": "Too few measurements could be compared to pass or fail our segregation energies at interfaces. Against the only one, a loosely measured enthalpy at Al's interface with Al₂O₃, r²SCAN bound the guest too weakly, by 57% of the measured size.", "clean_interface": {"method": "r²SCAN", "surface_cells_of_wire_and_partner": [13, 4], "angle_between_their_shortest_lattice_vectors_deg": 13.9, "wire_strain_percent": 0, "partner_principal_strains_percent": [-0.4, -0.4], "wire_thickness_A": 12.7, "partner_thickness_A": 11.1, "wire_atoms_in_a_full_layer": 13, "wire_atoms_added_at_the_interface": 0, "wires_outer_layers": [{"atoms": 13, "spacing_from_the_partners_first_layer_A": 1.86}], "pairs_across_the_interface": {"Ir-O": {"shortest_A": 1.94, "within_2.48_A": {"pairs_per_nm2": 14.4, "mean_A": 2.1}}, "Ir-Si": {"shortest_A": 3.01, "within_3.02_A": {"pairs_per_nm2": 1.2, "mean_A": 3.01}}}, "work_of_parting_one_layer_within_the_wire_J_m2": 5.17, "bonds_that_the_partners_bare_face_formed_A": {"O-O": [1.6, 1.61, 1.61, 1.61]}, "partner": "Every layer of it has distorted, by 0.25 to 0.74 Å.", "found_by": "learned potentials' searches over translations and the number of the wire's atoms, with the lowest forms relaxed in r²SCAN. The orientation and termination were chosen, and the interface was kept sharp."}, "doubts": ["Some of these results are doubtful; see the notes after them."], "in_the_perfect_crystal": [{"form": "in place of Ir", "r²SCAN": {"site_without_the_guest": {"neighbours": "12 Ir at a mean 2.72 Å", "Voronoi_volume_A3": 14.2}, "guest_to_neighbours_A": {"Ir": [2.75, 2.75, 2.75, 2.75, 2.75, 2.75, 2.75, 2.75, 2.75, 2.75, 2.75, 2.75]}, "guest_Voronoi_volume_A3": 14.7, "largest_move_of_the_host_A": 0.04, "guest_Bader_charge_e": 1.81}}], "at_the_interface": [{"form": "interstitial, 1.4 Å from the plane, towards the SiO2", "such_places_per_nm2": 1.2, "r²SCAN": {"nearest_site_of_the_clean_cell_A": 1.93, "guest_to_neighbours_A": {"O": [2.04, 2.07, 2.13, 2.31, 2.44], "Ir": [2.57, 3.09, 3.21]}, "guest_Voronoi_volume_A3": 12.6, "largest_move_of_the_host_A": 0.98, "guest_Bader_charge_e": 2.38, "segregation_energy_eV": -4.18}}, {"form": "in place of Ir, on the plane", "such_places_per_nm2": 1.2, "r²SCAN": {"site_without_the_guest": {"neighbours": "2 O at a mean 2.54 Å and 9 Ir at a mean 2.70 Å", "Voronoi_volume_A3": 14.3}, "guest_off_that_site_A": 1.1, "guest_to_neighbours_A": {"O": [2.1, 2.12, 2.23, 2.26], "Ir": [2.83, 2.83, 2.97, 3.0, 3.0, 3.07, 3.53], "Si": [2.89, 3.51]}, "guest_Voronoi_volume_A3": 13.8, "largest_move_of_the_host_A": 0.91, "guest_Bader_charge_e": 2.31, "segregation_energy_eV": -3.81}}, {"form": "off its site, 0.5 Å from the plane, towards the SiO2, with one Ir site left empty 1.5 Å away", "such_places_per_nm2": 1.2, "r²SCAN": {"site_without_the_guest": {"neighbours": "2 O at a mean 2.61 Å and 9 Ir at a mean 2.70 Å", "Voronoi_volume_A3": 14.7}, "guest_off_that_site_A": 1.52, "guest_to_neighbours_A": {"O": [2.12, 2.2, 2.24, 2.24, 2.33], "Ir": [2.78, 2.85, 2.97, 3.18, 3.43, 3.46], "Si": [2.86, 2.9, 3.52]}, "guest_Voronoi_volume_A3": 13.5, "largest_move_of_the_host_A": 0.89, "guest_Bader_charge_e": 2.35, "segregation_energy_eV": -3.52}}, {"form": "interstitial, 1.3 Å from the plane, towards the SiO2", "such_places_per_nm2": 1.2, "r²SCAN": {"nearest_site_of_the_clean_cell_A": 1.7, "guest_to_neighbours_A": {"O": [1.97, 2.16, 2.16, 2.27, 2.29], "Ir": [2.55, 2.87]}, "guest_Voronoi_volume_A3": 12.0, "largest_move_of_the_host_A": 0.99, "guest_Bader_charge_e": 2.32, "segregation_energy_eV": -3.03}}, {"form": "in place of Ir, on the plane (the roomiest site)", "such_places_per_nm2": 1.2, "r²SCAN": {"site_without_the_guest": {"neighbours": "9 Ir at a mean 2.69 Å, 5 O at a mean 3.34 Å and 2 Si at a mean 3.95 Å", "Voronoi_volume_A3": 16.3}, "guest_off_that_site_A": 1.13, "guest_to_neighbours_A": {"O": [2.15, 2.22, 2.28], "Ir": [2.7, 2.78, 2.87, 2.95, 3.13, 3.15], "Si": [2.82, 3.51]}, "guest_Voronoi_volume_A3": 15.3, "largest_move_of_the_host_A": 0.8, "guest_Bader_charge_e": 2.17, "segregation_energy_eV": -2.55}}], "lowest_form": {"segregation_energy_eV": {"r²SCAN": -4.18, "PBEsol": -3.73, "RPBE": -3.35}, "agreement": "The methods agree on the sign. In r²SCAN, PBEsol and RPBE the interface binds the guest. They span 0.83 eV, or 20% of the largest."}, "cohesion": {"method": "The cell is parted between its two materials by 13 Å of vacuum, with a dipole correction, and relaxed. The change in the work of separation is the guest's energy on the faces less that in its lowest form at the interface (Rice and Wang's measure), so a positive one strengthens it and a negative one embrittles it. This is ideal brittle parting, with no plasticity, and it matters only as far as the guest gathers there. r²SCAN relaxed 3 of the potential's forms on the faces. The two materials stay joined at the cell's second interface.", "lab_check": "This sort missed its lab check, of the sign of a guest's effect on adhesion. With the guest in the lowest form that counted on either face, r²SCAN (in some cases r²SCAN+rVV10) had the right sign in 12 of 13 cases where it lowers a measured adhesion, and in 6 of 11 where it raises one (3 of 11 before we found values on oxides' faces unsound, and stopped counting them). With the guest kept on the wire's face those were 9 of 13 and 9 of 11. Most of the measurements are loose, and a bare face can be far more reactive than a real one.", "doubts": ["The bare oxygen-rich face is far more reactive than a real one, and the lowest way of pairing its oxygens wasn't searched for.", "Some of these results are doubtful; see the notes after them."], "with_the_guest_on_the_face_of_the_wire": {"form": "in place of Ir, 0.3 Å beyond the outermost plane of the face of Ir", "r²SCAN": {"site_without_the_guest": {"neighbours": "9 Ir at a mean 2.70 Å"}, "guest_off_that_site_A": 0.32, "guest_to_neighbours_A": {"Ir": [2.79, 2.79, 2.8, 2.8, 2.8, 2.8, 2.88, 2.89, 2.9]}, "largest_move_of_the_host_A": 0.07, "guest_Bader_charge_e": 1.81, "change_in_work_function_eV": -0.32, "segregation_energy_eV": -0.76}, "change_in_work_of_separation_eV_per_guest": {"r²SCAN": 3.42, "PBEsol": 2.94, "RPBE": 2.75}, "at_this_coverage": {"r²SCAN": {"J_m2": 0.66, "percent_of_the_clean_work": 18.9}}, "agreement": "The methods agree on the sign. In r²SCAN, PBEsol and RPBE it raises the work of this parting, which may not be the easiest. They span 0.67 eV, or 20% of the largest."}, "with_the_guest_on_the_face_of_the_other_material": "No value is given. That parting may be the easier one.", "notes_on_the_results": {"doubts": ["So its faces are metastable, and the value of a guest that disturbs them is unsure by up to about 3.6 eV."]}}, "structure": {"about": "The lowest form at the interface, relaxed in r²SCAN, in Å, from the guest outwards. The interface is normal to z.", "cell": [[9.515, 2.354, 0.0], [-6.797, 7.063, 0.0], [0.9, 0.048, 23.887]], "atoms": "Zr 0.00 0.00 0.00; O -1.88 -0.66 0.41; O 0.80 1.89 -0.28; O 2.04 -0.56 -0.18; O 0.00 -2.04 1.08; O -1.24 1.78 1.11; Ir -0.64 -0.56 -2.43; Si -1.65 -2.21 0.71; Si -0.15 2.94 0.57; Ir 0.76 1.82 -2.38; Ir 2.13 -0.55 -2.35; Si 0.96 -2.30 2.39; O 1.65 1.08 2.89; Si 3.16 -1.54 0.55; Ir -2.00 1.77 -2.44; Si -2.62 1.61 2.04; O -1.76 -3.23 -0.49; O 2.47 -2.01 1.95; O 0.52 -1.21 3.50; Ir 0.72 -2.88 -2.48; O 0.75 3.36 1.84; O -2.49 0.32 2.99; Si 2.04 2.61 2.47; Ir -3.36 -0.52 -2.37; O -0.70 4.11 -0.33; O -2.49 -2.79 1.94; Ir -1.97 -2.90 -2.42; Si 1.19 0.12 4.14; O -3.92 1.46 1.11; O 3.26 2.60 1.43; O 3.40 -2.83 -0.35; Ir 3.52 1.78 -2.40; Ir 0.73 0.22 -4.56; O 4.47 -0.68 1.00; Ir -0.64 4.14 -2.35; O 0.70 -3.79 2.88; O -4.77 -0.50 -0.61; O -2.66 2.90 3.02; Ir -2.01 0.21 -4.58; O 0.02 0.85 4.98; Ir 3.46 -2.90 -2.35; Ir -0.64 -2.15 -4.61; Si -5.18 0.78 0.35; Ir -0.62 2.57 -4.56; Si -3.42 -0.55 3.99; Ir 4.82 -0.57 -2.46; Ir 2.10 -2.13 -4.57; Ir 2.10 2.55 -4.52; O 2.45 -0.29 5.05; Ir -4.72 1.87 -2.44; O 2.39 3.44 3.80; O -2.42 -1.30 4.98; Ir 3.44 0.21 -4.57; O -0.64 3.34 4.72; Si 5.45 -0.54 2.29; O -1.26 -3.62 4.67; Ir -3.33 -2.14 -4.58; O 5.13 0.80 3.15; O -5.84 1.92 -0.63; Si -0.02 2.27 5.76; Ir -3.34 2.58 -4.55; Si -1.60 -2.46 5.73; O 5.32 -1.84 3.19; O -4.42 0.39 4.83; Ir -4.70 0.23 -4.61; O -0.26 -1.88 6.42; O 3.76 -2.59 5.12; O 1.52 2.51 6.22; Ir -0.63 1.00 -6.79; Si 3.20 -1.36 6.01; Ir 0.73 -1.35 -6.79; Ir 4.82 -2.16 -4.54; Si 4.83 -3.10 4.03; Ir 2.09 1.00 -6.76; Ir -1.99 -1.36 -6.78; O -0.93 2.29 7.07; Ir 0.72 3.35 -6.78; Ir -3.35 0.99 -6.80; Ir 3.45 -1.36 -6.77; O 2.21 -1.97 7.13; O -3.47 2.08 6.58; Ir -0.63 -3.72 -6.81; Ir -1.98 3.36 -6.79; Si -4.81 1.41 6.02; O -2.53 -3.07 6.89; Ir -7.36 1.81 -2.41; Ir 2.09 -3.71 -6.78; Si 0.71 -2.16 7.68; Ir -6.07 2.58 -4.63; O 4.41 -0.58 6.72; O -5.69 2.60 5.39; Si 2.40 2.53 7.58; Si -2.38 2.13 7.74; Si -6.77 2.60 4.20; Ir -4.71 -1.36 -6.80; O 2.60 1.14 8.41; O 0.43 -0.99 8.83; O -2.33 0.77 8.61; Ir -0.63 -0.58 -8.99; Ir 7.53 -2.16 -4.52; Ir -6.07 0.99 -6.78; O -5.64 0.69 7.18; O 0.43 -3.56 8.44; Ir 0.73 1.78 -9.01; Ir 6.17 -1.35 -6.78; Ir 2.09 -0.58 -9.02; Ir -1.99 1.77 -9.01; O 1.58 3.55 8.56; O -3.86 -1.33 8.51; Ir 0.72 -2.94 -9.02; Si 5.66 -0.39 7.72; Ir -3.36 -0.59 -9.03; Ir -1.99 -2.94 -9.02; O -2.62 3.38 8.77; Ir 3.44 1.77 -9.00; Ir -0.63 4.12 -9.01; Ir 3.45 -2.93 -8.98; Ir 4.80 -0.58 -9.00; Ir -4.72 1.78 -9.00; Ir 0.25 1.04 10.56; Ir -1.05 -1.36 10.51; O 5.69 -1.54 8.90; Ir 1.62 -1.33 10.52; Ir 2.94 1.05 10.39; Ir -2.46 0.96 10.55; Ir 0.30 -3.69 10.44; Ir -1.15 3.31 10.54; Ir 1.60 3.41 10.49; Ir 0.74 0.21 -11.20; Ir -3.85 -1.31 10.48; Ir -1.99 0.19 -11.19; Ir -0.63 -2.16 -11.19; Ir 4.34 -1.34 10.53; Ir -0.64 2.57 -11.26; Ir -3.79 3.34 10.48; Ir 2.07 -2.14 -11.25; Ir 2.07 2.56 -11.23; Ir 3.43 0.21 -11.26; Ir -5.17 1.03 10.54; Ir -7.43 1.76 -8.99; Ir -3.37 2.54 -11.18; Ir -3.35 -2.14 -11.27; Ir -4.73 0.19 -11.22; Ir -1.99 -4.50 -11.27; Ir 4.80 -2.15 -11.16; Ir 7.01 -1.35 10.51; Ir -6.07 2.57 -11.25"}, "notes_on_the_results": {"doubts": ["A form that counts at the interface moves three or more of the host's atoms by over 0.6 Å in this narrow cell, so its energy may depend on the coverage. "]}, "run_times": ["relaxations with the learned potential PET-MAD, which propose the guest's sites, 3 runs (108 to 146 atoms): 215 to 946 s each on 16 vCPUs (AMD EPYC, Intel Xeon).", "r²SCAN relaxation, 4 runs (108 to 109 atoms): 135 to 874 s each on 8 vCPUs (AMD EPYC, AMD EPYC 9755, Intel Xeon).", "r²SCAN single point, with a search for lower electronic states, in the DFT code, 7 runs (108 to 147 atoms): 302 to 2,471 s each on 16 vCPUs (AMD EPYC, Intel Xeon).", "PBEsol stresses of the perfect crystal, for its lattice, in the DFT code (1 atoms): 5 s on 16 vCPUs (AMD EPYC).", "PBEsol single point, with a search for lower electronic states, in the DFT code, 2 runs (108 to 147 atoms): 204 to 702 s each on 16 vCPUs (AMD EPYC, Intel Xeon).", "PBEsol single point, with a search for lower electronic states, in the DFT code, 3 runs (108 to 146 atoms): 22 to 30 s each on one H200.", "RPBE stresses of the perfect crystal, for its lattice, in the DFT code (1 atoms): 5 s on 16 vCPUs (AMD EPYC).", "RPBE single point, with a search for lower electronic states, in the DFT code, 2 runs (108 to 147 atoms): 346 to 569 s each on 16 vCPUs (AMD EPYC, AMD EPYC 9755).", "RPBE single point, with a search for lower electronic states, in the DFT code, 5 runs (108 to 147 atoms): 26 to 38 s each on one H100.", "r²SCAN relaxation, 6 runs (145 to 147 atoms): 18 to 27 s each on one H100.", "r²SCAN relaxation, 15 runs (145 to 147 atoms): 342 to 3,341 s each on 16 vCPUs (AMD EPYC, AMD EPYC 9755, Intel Xeon, Intel Xeon 6975P-C).", "r²SCAN single point, with a search for lower electronic states, in the DFT code, 2 runs (146 atoms): 61 to 72 s each on one H200.", "r²SCAN relaxation (146 atoms): 22 s on one H200.", "r²SCAN single point, with a search for lower electronic states, in the DFT code, 3 runs (146 to 147 atoms): 79 to 84 s each on one H100.", "PBEsol single point, with a search for lower electronic states, in the DFT code, 2 runs (146 to 147 atoms): 37 to 43 s each on one H100."]}